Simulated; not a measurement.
{"material": "amorphous SiO₂/largely crystalline HfO₂ with an oxide layer of 50% Mg and 50% Nb", "family": "dipole layers between amorphous silica and largely crystalline hafnia", "design": {"dopant": "Nb", "codopant": "Mg", "share": 50}, "added_cations_1e14_per_cm2": {"Mg": 3.63, "Nb": 3.63}, "method": "Learned potentials made this structure. NEP89 quenched the two films, and PET-MAD relaxed them, and then, with every mass set to 25 u, melted the middle of the stack at 5000 K, held it at 3200 K for 4.5 ps, cooled it to 1400 K in 9 ps and then to 100 K, and relaxed it. r²SCAN at 500 eV (PAW, Γ point, dipole correction) then relaxed it for up to 12 steps, towards 0.12 eV/Å. Atoms tagged 0 stayed where the potentials put them, and those tagged 2 moved as one body. The undoped stacks' and crystalline oxides' values were calculated beforehand in the DFT code, with the same PAW files. A threshold shift is the vacuum step of a blank, which is the same stack with a layer of HfO₂, less this stack's.", "check_against_measurements": "This method missed its check: for six elements, differences between mean shifts were 0.32 V off, where 0.25 was allowed and predicting no change gives 0.44. That supports a large change's direction, and not its size. The other quantities are unchecked. No measured shift was compared for Nb.", "limits": "There is no silicon channel, gate metal or fixed charge, and the layer was put at the interface by hand. The potentials have no explicit long-range electrostatics. PET-MAD's energies favour large dipoles more than r²SCAN's do, so it probably exaggerates differences between layers. The slab's free faces can set its gap. The melt's height is fixed by an assumed volume for each oxide, which the added thickness mostly repeats.", "note": "This is one small glass. Its step scatters from glass to glass by 0.6 to 1.2 V, depending on the layer, so only the mean of many is a prediction. A state's shares are as the DFT code divides it among the atoms, and another division would give other shares.", "zero_of_the_shifts": "The blank only adds HfO₂ to HfO₂, which should shift nothing, yet its vacuum step lies 0.26 ± 0.05 V from that of the stack with no layer, for an unknown cause. So the zero of these shifts is unsure by about that much, and those from the blank were mostly more negative than the measured ones. This layer's mean shift is negative from the blank and positive from the stack with no layer, so the calculation doesn't show which way it moves a threshold.", "threshold_shift_of_all_cells_V": {"mean": -0.062, "standard_error": 0.082, "cells": 128, "mean_from_the_stack_with_no_layer": 0.203}, "r2SCAN": {"vacuum_step_hafnia_less_silica_eV": -2.006, "slab_gap_eV": 2.649, "highest_filled_state_shares": {"Si": 0.03, "O": 0.95, "Hf": 0.0, "Mg": 0.01, "Nb": 0.0}, "lowest_empty_state_shares": {"Si": 0.0, "O": 0.34, "Hf": 0.1, "Mg": 0.0, "Nb": 0.56}, "threshold_shift_V": 0.739, "largest_force_left_eV_per_angstrom": 0.587, "dopants": {"Mg": {"effective_coordination_number": 3.76, "oxygen_bond_angstrom": 2.015, "share_of_its_oxygens_on_Si": 0.62, "share_of_its_oxygens_on_Hf": 0.5}, "Nb": {"effective_coordination_number": 5.08, "oxygen_bond_angstrom": 1.956, "share_of_its_oxygens_on_Si": 0.17, "share_of_its_oxygens_on_Hf": 0.83}}, "Si_O_Si_bridges": 40, "oxygens_on_one_Si": 16, "O_O_bonds": 0}, "structure_from_the_learned_potentials": {"cell_angstrom": [10.5, 10.5, 29.0], "elements": "Si O Si O O O O O O Si O O Si O O O Si O O O Si O O O Si O O O O O Si O Si Si Si Si Si Si O O O O O Si Si O O O Si O O Si O Si Si O O Si O Si O O O O Si O O O O O Si O O O O Hf O O O O Hf O O Hf O Hf Hf O O O O O Hf O Hf O Hf O Hf Hf Hf O Hf O Hf O Hf O Hf O O Hf O O Hf O Hf O O O O O O Hf Hf Hf Hf O O O O Hf O O O O O O O O O Hf O O O O Mg O Mg O O O Mg O Nb O O Mg O Nb Nb O Nb O O O", "tags": "1101011001111011100000001111101011110001110010010010100110011011100100011222211212221212111121121112121222112221121122111211122112222222111122121111111111111111111111", "positions_angstrom": [[4.336, 7.053, 13.859], [8.337, 2.167, 14.854], [9.562, 9.841, 6.551], [9.672, 9.608, 11.797], [8.583, 8.67, 5.943], [9.696, 5.491, 11.68], [2.555, 0.709, 9.806], [3.155, 3.699, 8.106], [9.185, 4.072, 5.846], [3.401, 5.525, 11.519], [1.036, 2.506, 15.582], [9.389, 8.043, 9.789], [8.257, 7.05, 9.212], [2.905, 9.26, 7.839], [3.81, 8.948, 10.307], [5.754, 3.044, 10.121], [2.668, 9.61, 9.455], [1.441, 1.63, 7.542], [7.373, 2.01, 6.026], [2.531, 6.176, 7.556], [7.741, 3.559, 6.477], [5.068, 5.57, 7.836], [2.299, 7.861, 5.615], [6.284, 1.317, 8.297], [2.056, 1.816, 10.861], [1.24, 2.913, 9.86], [0.812, 7.547, 11.655], [4.577, 4.542, 11.998], [6.943, 9.364, 11.496], [8.574, 0.166, 7.568], [8.648, 0.512, 14.893], [7.752, 3.458, 8.133], [4.831, 2.05, 14.209], [7.033, 2.448, 9.291], [4.914, 3.054, 11.481], [8.202, 9.172, 12.424], [7.122, 0.737, 7.041], [2.515, 6.272, 5.938], [0.587, 4.054, 7.562], [1.284, 1.511, 12.262], [5.669, 2.34, 12.77], [3.448, 5.663, 9.93], [2.121, 0.061, 5.638], [1.067, 1.28, 5.973], [8.142, 6.147, 12.012], [4.037, 5.784, 5.462], [10.129, 0.573, 5.638], [1.13, 9.241, 9.831], [3.575, 5.255, 8.39], [0.416, 9.106, 7.063], [7.405, 5.029, 12.832], [7.108, 8.424, 6.642], [3.043, 7.524, 14.76], [5.492, 5.781, 6.275], [1.964, 9.177, 6.513], [7.421, 6.517, 10.571], [7.979, 10.047, 13.803], [1.657, 3.068, 8.278], [7.347, 8.009, 8.201], [0.568, 6.122, 12.332], [8.932, 5.765, 8.589], [6.373, 9.893, 6.482], [3.939, 6.87, 12.289], [1.892, 5.195, 12.009], [10.495, 8.647, 10.767], [0.985, 2.749, 5.264], [1.237, 5.369, 5.39], [8.292, 2.487, 10.259], [6.233, 7.219, 6.009], [6.572, 4.59, 5.949], [0.334, 4.105, 5.961], [8.379, 7.555, 12.811], [9.022, 9.08, 18.616], [2.375, 8.142, 21.916], [0.612, 3.209, 23.731], [4.124, 7.029, 22.202], [5.87, 5.622, 21.717], [8.023, 7.084, 16.346], [4.138, 1.58, 20.08], [7.628, 0.402, 23.668], [5.544, 4.806, 16.288], [4.12, 3.213, 23.729], [0.619, 0.4, 23.674], [4.118, 1.778, 22.204], [7.529, 6.674, 20.01], [0.624, 7.026, 22.209], [9.456, 4.996, 19.692], [7.616, 3.212, 23.727], [5.669, 3.091, 15.149], [0.377, 7.968, 16.502], [0.726, 6.746, 20.071], [3.791, 3.984, 16.935], [9.367, 4.362, 23.304], [7.745, 4.069, 20.113], [6.113, 5.032, 19.657], [2.363, 0.366, 21.719], [5.737, 0.205, 19.606], [10.251, 0.398, 14.643], [7.842, 2.332, 16.912], [2.366, 4.361, 23.304], [2.253, 0.346, 19.6], [5.868, 2.893, 21.909], [0.434, 8.11, 18.513], [4.117, 5.653, 23.67], [0.614, 1.775, 22.202], [4.13, 8.461, 23.731], [7.56, 7.704, 18.233], [2.41, 10.34, 14.937], [5.869, 4.363, 23.298], [7.624, 8.462, 23.729], [5.875, 8.146, 21.907], [2.392, 5.443, 19.592], [0.828, 4.237, 19.176], [9.367, 5.622, 21.723], [4.156, 9.52, 15.173], [5.094, 8.486, 13.716], [9.377, 9.614, 23.3], [9.378, 8.143, 21.916], [4.11, 4.187, 19.577], [2.292, 9.213, 18.165], [4.571, 8.498, 16.83], [0.629, 8.458, 23.736], [0.624, 1.583, 20.119], [1.434, 6.666, 15.629], [9.476, 0.46, 19.518], [7.62, 1.778, 22.198], [5.877, 9.611, 23.299], [6.009, 6.113, 17.902], [9.423, 6.471, 18.289], [5.872, 0.369, 21.717], [7.615, 5.654, 23.676], [7.624, 7.029, 22.203], [4.121, 0.402, 23.672], [2.365, 2.89, 21.919], [9.373, 0.368, 21.712], [2.36, 5.617, 21.721], [5.287, 1.131, 17.858], [0.508, 6.289, 13.947], [4.083, 6.823, 19.988], [6.052, 8.871, 18.846], [0.618, 5.65, 23.681], [2.376, 9.611, 23.304], [7.56, 1.057, 19.929], [9.366, 2.896, 21.911], [9.532, 1.684, 17.919], [2.448, 1.829, 18.117], [0.675, 2.908, 17.524], [8.942, 4.072, 17.809], [5.225, 8.645, 11.463], [3.466, 2.458, 11.272], [7.928, 0.365, 16.37], [3.265, 2.239, 14.075], [9.208, 4.105, 9.517], [5.205, 0.595, 14.78], [3.904, 8.178, 18.535], [0.368, 5.085, 16.311], [7.614, 4.43, 15.787], [7.258, 3.454, 13.803], [3.945, 9.575, 19.881], [4.185, 2.661, 18.241], [1.427, 1.332, 14.281], [5.013, 5.893, 14.723], [9.029, 5.504, 16.501], [2.456, 6.692, 17.952], [6.169, 3.482, 17.964], [0.589, 9.648, 19.813]]}, "structure_after_r2SCAN": {"cell_angstrom": [10.5, 10.5, 29.0], "elements": "Si O Si O O O O O O Si O O Si O O O Si O O O Si O O O Si O O O O O Si O Si Si Si Si Si Si O O O O O Si Si O O O Si O O Si O Si Si O O Si O Si O O O O Si O O O O O Si O O O O Hf O O O O Hf O O Hf O Hf Hf O O O O O Hf O Hf O Hf O Hf Hf Hf O Hf O Hf O Hf O Hf O O Hf O O Hf O Hf O O O O O O Hf Hf Hf Hf O O O O Hf O O O O O O O O O Hf O O O O Mg O Mg O O O Mg O Nb O O Mg O Nb Nb O Nb O O O", "tags": "1101011001111011100000001111101011110001110010010010100110011011100100011222211212221212111121121112121222112221121122111211122112222222111122121111111111111111111111", "positions_angstrom": [[4.657, 7.343, 13.447], [8.636, 2.268, 14.308], [9.562, 9.841, 6.551], [9.81, 9.716, 11.686], [8.583, 8.67, 5.943], [9.773, 5.552, 11.702], [2.516, 0.78, 9.739], [3.155, 3.699, 8.106], [9.185, 4.072, 5.846], [3.459, 5.626, 11.498], [1.115, 2.779, 15.192], [9.537, 7.997, 9.76], [8.336, 7.083, 9.161], [2.905, 9.26, 7.839], [4.011, 9.173, 10.195], [5.592, 3.255, 9.84], [2.759, 9.68, 9.415], [1.441, 1.63, 7.542], [7.373, 2.01, 6.026], [2.531, 6.176, 7.556], [7.741, 3.559, 6.477], [5.068, 5.57, 7.836], [2.299, 7.861, 5.615], [6.284, 1.317, 8.297], [2.009, 1.896, 10.758], [1.097, 2.942, 9.813], [0.817, 7.638, 11.845], [4.589, 4.585, 11.971], [7.201, 9.553, 11.251], [8.574, 0.166, 7.568], [8.916, 0.652, 14.626], [7.752, 3.458, 8.133], [5.06, 2.266, 13.894], [6.934, 2.534, 9.263], [4.83, 3.172, 11.246], [8.342, 9.279, 12.282], [7.122, 0.737, 7.041], [2.515, 6.272, 5.938], [0.587, 4.054, 7.562], [1.308, 1.58, 12.161], [5.693, 2.291, 12.321], [3.324, 5.634, 9.917], [2.121, 0.061, 5.638], [1.067, 1.28, 5.973], [8.196, 6.225, 11.926], [4.037, 5.784, 5.462], [10.129, 0.573, 5.638], [1.301, 9.145, 9.866], [3.575, 5.255, 8.39], [0.416, 9.106, 7.063], [7.418, 5.075, 12.644], [7.108, 8.424, 6.642], [3.33, 7.777, 14.282], [5.492, 5.781, 6.275], [1.964, 9.177, 6.513], [7.466, 6.627, 10.505], [8.149, 10.104, 13.683], [1.657, 3.068, 8.278], [7.347, 8.009, 8.201], [0.58, 6.187, 12.458], [8.949, 5.767, 8.543], [6.373, 9.893, 6.482], [4.208, 6.993, 11.938], [2.02, 5.412, 12.222], [10.603, 8.65, 10.764], [0.985, 2.749, 5.264], [1.237, 5.369, 5.39], [8.059, 2.677, 10.418], [6.233, 7.219, 6.009], [6.572, 4.59, 5.949], [0.334, 4.105, 5.961], [8.435, 7.651, 12.692], [9.508, 9.348, 18.105], [2.902, 8.409, 21.37], [1.138, 3.476, 23.185], [4.65, 7.295, 21.656], [6.396, 5.889, 21.171], [8.558, 7.302, 15.783], [4.664, 1.887, 19.546], [8.155, 0.669, 23.122], [6.201, 5.055, 15.649], [4.646, 3.48, 23.183], [1.145, 0.666, 23.128], [4.644, 2.044, 21.658], [8.06, 6.932, 19.463], [1.15, 7.292, 21.663], [9.947, 5.3, 19.113], [8.142, 3.478, 23.181], [6.082, 3.366, 14.527], [0.941, 8.103, 16.044], [1.273, 7.066, 19.528], [4.396, 4.318, 16.374], [9.893, 4.628, 22.758], [8.264, 4.327, 19.535], [6.631, 5.283, 19.103], [2.889, 0.632, 21.173], [6.258, 0.518, 19.035], [10.519, 0.43, 14.474], [8.439, 2.758, 16.418], [2.892, 4.627, 22.758], [2.773, 0.652, 19.053], [6.394, 3.16, 21.363], [0.888, 8.409, 18.031], [4.643, 5.919, 23.124], [1.14, 2.042, 21.656], [4.657, 8.727, 23.185], [8.059, 7.931, 17.668], [2.7, 10.57, 14.815], [6.395, 4.629, 22.752], [8.15, 8.728, 23.183], [6.401, 8.412, 21.361], [2.904, 5.691, 19.086], [1.33, 4.506, 18.891], [9.893, 5.888, 21.177], [4.46, 9.765, 14.776], [5.354, 8.786, 13.231], [9.903, 9.88, 22.754], [9.904, 8.41, 21.37], [4.625, 4.475, 19.018], [2.842, 9.458, 17.691], [5.069, 8.694, 16.314], [1.155, 8.725, 23.19], [1.16, 1.851, 19.593], [2.122, 6.745, 15.522], [9.97, 0.742, 18.972], [8.146, 2.044, 21.652], [6.403, 9.877, 22.753], [6.559, 6.352, 17.365], [9.931, 6.785, 17.719], [6.398, 0.635, 21.171], [8.141, 5.921, 23.13], [8.15, 7.295, 21.657], [4.647, 0.669, 23.126], [2.892, 3.156, 21.373], [9.899, 0.635, 21.166], [2.887, 5.884, 21.175], [5.639, 1.359, 17.315], [0.401, 6.193, 14.112], [4.604, 7.101, 19.474], [6.556, 9.143, 18.314], [1.144, 5.917, 23.135], [2.902, 9.878, 22.758], [8.067, 1.352, 19.422], [9.892, 3.162, 21.365], [10.07, 2.007, 17.468], [2.922, 2.19, 17.582], [1.098, 3.336, 17.11], [9.576, 4.39, 17.236], [5.534, 8.77, 11.116], [3.343, 2.707, 11.039], [8.295, 0.712, 16.139], [3.483, 2.432, 13.865], [9.238, 4.104, 9.45], [5.5, 0.85, 14.509], [4.484, 8.482, 18.071], [1.134, 5.238, 16.258], [8.274, 4.685, 15.284], [7.583, 3.153, 12.845], [4.495, 9.889, 19.395], [4.666, 2.958, 17.655], [1.624, 1.468, 14.107], [5.435, 6.293, 14.341], [9.716, 5.839, 15.799], [3.063, 6.912, 17.416], [6.741, 3.693, 17.378], [1.104, 9.962, 19.274]]}, "run_times": ["melt and quench of 2 cells with the learned potential PET-MAD, 64 runs (166 atoms): 3,460 to 5,289 s each on 4 vCPUs (AMD EPYC).", "r²SCAN relaxation, 128 runs (166 atoms): 103 to 1,461 s each on 16 vCPUs (AMD EPYC, Intel Xeon).", "HSE06 single point, 4 runs (166 atoms): 423 to 511 s each on 16 vCPUs (AMD EPYC)."]}